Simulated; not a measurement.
{"formula": "HfZr2Ni3PdAs4", "space_group": "Pm", "property": "relaxed structure and formation energy", "method": {"name": "r²SCAN", "program": "dft", "known_error": "On compounds other than oxides and halides in our tests, it missed measured formation enthalpies by 0.06 eV per atom and volumes by 1.6% on average. Its competing phases and elements may have used any of our builds. Put on one zero, their energies agreed within 0.13 meV per atom in nine of ten, but about one magnetic run in fifty ended in another state."}, "notes": ["A learned potential took the relaxation's first steps, and DFT finished it. No distortion of lower symmetry was looked for, except any that an order of spins or orbitals brings, so the crystal may be unstable against one.", "The values with spin–orbit coupling rest on a further run, with no atom moved. All the others leave it out.", "The hull is built from a list of measured and predicted phases of these elements, in the same method. Most of those were relaxed by a learned potential and then loosely by DFT, which in a few left the potential's cell as it was.", "In our tests the cohesive energies of 22 transition metals missed by 0.4 eV per atom on average, and a compound carries its elements' errors in proportion.", "The states at the Fermi level are averaged over about 0.1 eV.", "A label such as Zr1 counts that element's sites, in the structure's order.", "The formation energy is relative to hcp Hf, ω-Zr (lower in r²SCAN than its usual form), ferromagnetic fcc Ni, fcc Pd (ferromagnetic in r²SCAN, unlike the real metal; the moments lower that metal by about 10 meV per Pd atom) and black As (not its usual form).", "Our list of phases has no other structure of this formula, so none was compared."], "structure": {"cell": {"a": 6.551, "b": 3.826, "c": 7.316, "beta": 90.09}, "sites": [["Hf", "1a", 0, 0, 0], ["Zr", "1a", 0.4866, 0, 0.8731], ["Zr", "1b", 0.9403, 0.5, 0.383], ["Ni", "1a", 0.0899, 0, 0.6335], ["Ni", "1b", 0.3002, 0.5, 0.1285], ["Ni", "1b", 0.8445, 0.5, 0.7513], ["Pd", "1a", 0.6067, 0, 0.2607], ["As", "1a", 0.2259, 0, 0.3189], ["As", "1a", 0.7181, 0, 0.5844], ["As", "1b", 0.2109, 0.5, 0.7927], ["As", "1b", 0.709, 0.5, 0.0558]], "relaxed_in": "r²SCAN", "before_relaxation": {"source": "a calculated one from the Open Quantum Materials Database", "space_group": "Pm", "cell": {"a": 6.562, "b": 3.843, "c": 7.407, "beta": 90.11}, "sites": [["Hf", "1a", 0, 0, 0], ["Zr", "1a", 0.4868, 0, 0.8704], ["Zr", "1b", 0.9385, 0.5, 0.3791], ["Ni", "1a", 0.0877, 0, 0.6317], ["Ni", "1b", 0.3018, 0.5, 0.1275], ["Ni", "1b", 0.8399, 0.5, 0.7491], ["Pd", "1a", 0.6048, 0, 0.2571], ["As", "1a", 0.2257, 0, 0.319], ["As", "1a", 0.7136, 0, 0.5798], ["As", "1b", 0.2091, 0.5, 0.7922], ["As", "1b", 0.7079, 0.5, 0.0533]]}}, "values": {"formation_energy_eV_per_atom": -0.845, "energy_above_hull_meV_per_atom": 38, "cohesive_energy_eV_per_atom": 5.14, "band_gap_eV": 0.0, "states_at_fermi_level_per_eV_per_atom": 0.14, "unenhanced_sommerfeld_coefficient_mJ_per_K2_per_mol_of_atoms": 0.32, "density_g_per_cm3": 8.54, "volume_Å3_per_atom": 16.67, "magnetic_order": "none", "formation_energy_with_spin_orbit_eV_per_atom": -0.844, "band_gap_with_spin_orbit_eV": 0.0, "states_at_fermi_level_with_spin_orbit_per_eV_per_atom": 0.14, "dimensions_of_bonding": 3, "is_polar": true, "nearest_neighbours_Å": {"Ni–As": 2.37, "Pd–As": 2.48, "Zr–As": 2.6, "Hf–As": 2.73}, "neighbours": {"Hf": "5 As (2 at 2.73, 1 at 2.76 and 2 at 2.81 Å), 5 Ni (1 at 2.75, 2 at 2.83 and 2 at 2.90 Å), 1 Pd at 3.21 Å and 4 Zr (1 at 3.32, 2 at 3.42 and 1 at 3.49 Å) [1 more As at 3.55 Å]", "Zr1": "5 As (1 at 2.60, 2 at 2.70 and 2 at 2.75 Å), 5 Ni (2 at 2.94, 1 at 3.13 and 2 at 3.16 Å), 1 Pd at 2.94 Å and 2 Hf at 3.32 and 3.49 Å [1 more As at 3.68 Å]", "Zr2": "5 As (2 at 2.72, 2 at 2.82 and 1 at 2.83 Å), 4 Ni (1 at 2.77, 2 at 2.82 and 1 at 3.01 Å), 2 Pd at 3.04 Å and 2 Hf at 3.42 Å [1 more As at 3.48 Å]", "Ni1": "4 As (2 at 2.37, 1 at 2.46 and 1 at 2.47 Å), 2 Ni at 2.64 Å, 1 Hf at 2.75 Å and 3 Zr (2 at 2.82 and 1 at 3.13 Å) [NiAs₄ tetrahedron, angles 103 to 114°]", "Ni2": "4 As (2 at 2.42, 1 at 2.52 and 1 at 2.73 Å), 2 Hf at 2.90 Å, 2 Pd at 2.94 Å and 3 Zr (2 at 2.94 and 1 at 3.01 Å) [NiAs₄ tetrahedron, uneven bonds, angles 92 to 121°]", "Ni3": "4 As (1 at 2.40, 2 at 2.41 and 1 at 2.42 Å), 2 Ni at 2.64 Å, 3 Zr (1 at 2.77 and 2 at 3.16 Å) and 2 Hf at 2.83 Å [NiAs₄ tetrahedron, angles 105 to 114°]", "Pd": "4 As (1 at 2.48, 2 at 2.52 and 1 at 2.53 Å), 2 Ni at 2.94 Å, 3 Zr (1 at 2.94 and 2 at 3.04 Å) and 1 Hf at 3.21 Å [PdAs₄ tetrahedron, angles 97 to 119°]", "As1": "3 Ni (2 at 2.42 and 1 at 2.47 Å), 1 Pd at 2.53 Å, 2 Zr at 2.72 Å and 1 Hf at 2.76 Å", "As2": "3 Ni (2 at 2.41 and 1 at 2.46 Å), 1 Pd at 2.48 Å and 3 Zr (1 at 2.60 and 2 at 2.82 Å)", "As3": "4 Ni (2 at 2.37, 1 at 2.42 and 1 at 2.52 Å), 2 Zr at 2.70 Å and 2 Hf at 2.81 Å", "As4": "2 Ni at 2.40 and 2.73 Å, 2 Pd at 2.52 Å, 2 Hf at 2.73 Å and 3 Zr (2 at 2.75 and 1 at 2.83 Å)"}, "shortest_distances_of_other_pairs_Å": {"Hf–Hf": 3.83, "Zr–Zr": 3.83, "Pd–Pd": 3.83}, "lowest_mixture_of_other_formulas": [{"formula": "Zr2Ni3As3", "space_group": "Pnma", "share_of_atoms": 0.623, "formation_energy_eV_per_atom": -0.861, "structure_is_from": "OQMD"}, {"formula": "Hf3Pd4As4", "space_group": "Pm", "share_of_atoms": 0.143, "formation_energy_eV_per_atom": -0.847, "structure_is_from": "OQMD"}, {"formula": "Hf3Ni3As4", "space_group": "I-43d", "share_of_atoms": 0.13, "formation_energy_eV_per_atom": -0.851, "structure_is_from": "Alexandria"}, {"formula": "ZrAs", "space_group": "P6_3/mmc", "share_of_atoms": 0.052, "formation_energy_eV_per_atom": -1.332, "structure_is_from": "the Materials Project"}, {"formula": "HfPd3", "space_group": "P6_3/mmc", "share_of_atoms": 0.052, "formation_energy_eV_per_atom": -0.881, "structure_is_from": "the Materials Project"}], "energy_above_that_mixture_meV_per_atom": 38}, "notes_on_the_results": {"notes": ["Through its 5 As, Hf shares edges with 2 Hf, 4 Zr, 5 Ni and 1 Pd, and corners with 4 Zr, 5 Ni and 3 Pd. Through its 5 As, Zr1 shares edges with 2 Hf, 2 Zr, 5 Ni and 1 Pd, and corners with 4 Hf, 4 Zr (Zr–As–Zr 134 to 137°), 5 Ni and 3 Pd. Through its 5 As, Zr2 shares edges with 2 Hf, 2 Zr, 4 Ni and 2 Pd, and corners with 4 Zr (Zr–As–Zr 134 to 137°), 6 Ni and 2 Pd. Through its 4 As, Ni1 shares edges with 1 Hf, 3 Zr and 2 Ni, and corners with 3 Hf, 3 Zr, 6 Ni (Ni–As–Ni 107 to 128°) and 2 Pd. Through its 4 As, Ni2 shares edges with 2 Hf, 3 Zr and 2 Pd, and corners with 2 Hf, 3 Zr and 8 Ni (Ni–As–Ni 105 to 128°). Through its 4 As, Ni3 shares edges with 2 Hf, 3 Zr and 2 Ni, and corners with 5 Zr, 4 Ni (Ni–As–Ni 105 to 123°) and 4 Pd. Through its 4 As, Pd shares edges with 1 Hf, 3 Zr and 2 Ni, and corners with 3 Hf, 5 Zr, 6 Ni and 2 Pd (Pd–As–Pd 99°).", "No lower state came from starting with parallel spins.", "It has no gap, as the valence and conduction bands overlap, by at least 0.34 eV.", "With spin–orbit coupling it has no gap, as the valence and conduction bands overlap by at least 0.32 eV. Without it there is none, as they overlap by at least 0.34 eV. The two overlaps come from different k-points, so a change in them needn't all be the coupling's."]}, "run_times": {"relaxation_and_ground_state": ["The learned potential PET-OMat, first guess at the structure, which DFT may not use (11 atoms): 9 s on 4 vCPUs (Intel Xeon).", "r²SCAN single point, 2 runs (11 atoms): 24 s (168 k-points, light settings) and 28 s (48 k-points, spin-polarised) on 4 vCPUs (AMD EPYC).", "r²SCAN single point, 3 runs (11 atoms): from 17 s (168 k-points, spin-polarised, light settings) to 20 s (480 k-points) on 16 vCPUs (AMD EPYC), summing to 55 s.", "r²SCAN relaxation (11 atoms, 210 k-points, 6 steps): 26 s on 16 vCPUs (AMD EPYC).", "r²SCAN single point with band energies, 3 runs (11 atoms, 240 k-points): from 18 s (bands at 35 k-points) to 79 s (bands at 1,109 k-points) on 16 vCPUs (AMD EPYC), summing to 2.4 min.", "r²SCAN single point with band energies (11 atoms, 240 k-points, bands at 10 k-points): 43 s on 4 vCPUs (AMD EPYC).", "r²SCAN single point with density of states (11 atoms, 96 k-points, 768-point k-mesh for the density of states): 22 s on 16 vCPUs (AMD EPYC).", "r²SCAN+SOC single point with density of states (11 atoms, 96 k-points, 768-point k-mesh for the density of states): 82 s on 16 vCPUs (Intel Xeon).", "r²SCAN+SOC single point with band energies (11 atoms, 96 k-points, bands at 14 k-points): 32 s on 16 vCPUs (AMD EPYC).", "Together these used 1.7 vCPU-hours."]}}